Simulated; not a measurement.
{"formula": "La6RuIn2", "space_group": "P-62m", "property": "plasma frequency and Fermi velocity", "method": {"name": "r²SCAN", "program": "The DFT code and BoltzTraP2 26.3.1", "known_error": "In our tests on 28 metals, its plasma frequencies missed the measured ones by 13% in the median and were mostly too high, most of all in the magnets Fe and FeSn, at 1.7 and 2.6 times the measured."}, "notes": ["BoltzTraP2 interpolated the bands from 828 irreducible k-points. The sums over the Fermi surface are at 300 K, without spin–orbit coupling, averaged over magnetic domains. The plasma frequency is Drude's, unscreened. All electrons are taken to have one mean free path λ, which isn't calculated. Correlations that make electrons heavier are left out.", "These are the figures of the magnetic order that is given, and can change much with that order."], "caution": "The crystal's structure or ground state is in some doubt; see the notes after the results.", "values": {"plasma_frequency_eV": 2.05, "rms_fermi_velocity_1e5_m_per_s": 2.07, "resistivity_times_mean_free_path_1e-16_ohm_m2": 26.9, "lowest_plasma_frequency_eV": 1.78, "highest_plasma_frequency_eV": 2.52, "resistivity_times_mean_free_path_along_best_axis_1e-16_ohm_m2": 17.5, "resistivity_times_mean_free_path_along_worst_axis_1e-16_ohm_m2": 36.8, "spin_polarisation_of_current_percent": 22}, "structure": {"cell": {"a": 9.088, "c": 4.009}, "sites": [["La", "3f", 0.402, 0, 0], ["La", "3g", 0.7692, 0, 0.5], ["Ru", "1a", 0, 0, 0], ["In", "2d", "1/3", "2/3", 0.5]], "relaxed_in": "r²SCAN", "starting_structure": "a calculated one from the Alexandria database"}, "ground_state": {"method": "r²SCAN", "program": "dft", "energy_above_hull_meV_per_atom": 57, "magnetic_order": "ferromagnetic", "kind_of_order_is_decided_in_this_method": false}, "notes_on_the_results": {"notes": ["The plasma frequency is 1.78 eV in the ab plane and 2.52 along c, with a root mean square of 2.05.", "The resistivity times λ is 36.8 × 10⁻¹⁶ Ω m² in the ab plane and 17.5 along c, with a harmonic mean of 26.9.", "The mean plasma frequency is 1.60 eV for the majority spin and 1.28 eV for the minority spin, which add in squares. In these sums the two spins have 0.67 and 0.52 states per eV and atom, with root-mean-square velocities of 2.16 and 1.96 × 10⁵ m/s. With one relaxation time, the current's spin polarisation is 22%, in favour of the majority spin.", "The remaining notes are on the crystal's structure and ground state.", "The magnetic order is undecided, since the lowest states are too close to rank with confidence. DFT often gives a metal weak moments that the real one lacks, so this one's may not be real.", "In its magnetic order, a distortion shifts atoms by up to 0.03 Å, which is averaged out in the structure that is given."]}, "run_times": {"this_property": ["r²SCAN single point with band energies, 7 runs (9 atoms, 432 k-points, spin-polarised): from 83 s (bands at 325 k-points) to 3.3 min (bands at 828 k-points) on 16 vCPUs (AMD EPYC), summing to 15 min.", "BoltzTraP2, band interpolation and Boltzmann transport, 4 runs (9 atoms, 16 bands): from 3 s (132 irreducible k-points) to 7 s (828 irreducible k-points) on 4 vCPUs (AMD EPYC), summing to 18 s.", "Together these used 4.1 vCPU-hours."]}}